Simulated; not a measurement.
{"formula": "BaSr2In2As4", "space_group": "C2/m", "property": "band gap under pressure", "method": {"name": "r²SCAN+rVV10, from cells of slightly less and more volume with the shape and atoms relaxed, at 0 K", "program": "dft", "known_error": "In our tests of r²SCAN on nine mostly stiff crystals without moments, the gap's dE/d ln V was on average 1.0 eV from the measured one and its dE/dP 7 meV per GPa, though a soft crystal's error per GPa can be many times that."}, "caution": "The crystal's structure or ground state is in some doubt; see the notes after the results.", "structure": {"cell": {"a": 16.638, "b": 4.332, "c": 7.685, "beta": 109.43}, "sites": [["Ba", "2a", 0, 0, 0], ["Sr", "4i", 0.1253, 0, 0.545], ["In", "4i", 0.3298, 0, 0.011], ["As", "4i", 0.219, 0, 0.2204], ["As", "4i", 0.4734, 0, 0.2974]], "relaxed_in": "r²SCAN+rVV10", "starting_structure": "a calculated one from the Alexandria database"}, "values": {"gap_slope_with_pressure_meV_per_GPa": null, "gap_slope_with_log_volume_eV": null, "least_direct_gap_slope_with_log_volume_eV": 1.83, "hydrostatic_bulk_modulus_GPa": 40.4}, "ground_state": {"method": "r²SCAN+rVV10", "program": "dft", "energy_above_hull_meV_per_atom": 90, "band_gap_eV": 0.25, "magnetic_order": "none"}, "notes_on_the_results": {"notes": ["With 1% less and more volume (steps of 0.01 in ln V), and the shape and atoms relaxed, the pressure changes by +0.41 and −0.39 GPa, which is a bulk modulus of 40.4 GPa. Each 1% of volume changes a by 0.36%, b by 0.24% and c by 0.40%, and the angles too.", "The r²SCAN+rVV10 gap changes by −21 meV when squeezed and by +10 meV when stretched. Those make no single slope, as the bottom of the conduction bands moves to another k-point when stretched. The squeezed side alone gives a dE/d ln V of 2.09 eV and the stretched side 1.01, and neither counts as a result.", "The least direct gap changes by −19 meV when squeezed and by +18 meV when stretched, so its dE/d ln V is 1.83 eV and its dE/dP is −45.4 meV per GPa.", "The remaining notes are on the crystal's structure and ground state.", "In r²SCAN+rVV10, a gap as narrow as this crystal's is often half the real one, or less."]}, "run_times": {"this_property": ["r²SCAN+rVV10 relaxation in a fixed cell, 7 runs (9 atoms, 160 k-points): from 10 s (1 step) to 20 s (4 steps) on 16 vCPUs (AMD EPYC), summing to 1.9 min.", "r²SCAN+rVV10 single point with band energies, 3 runs (9 atoms, 96 k-points): from 12 s (bands at 158 k-points) to 18 s (bands at 162 k-points) on 16 vCPUs (AMD EPYC), summing to 42 s.", "Together these used 41 vCPU-minutes."]}}